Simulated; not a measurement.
{"formula": "Ag2HgGeTeS3", "space_group": "Cm", "property": "spin–orbit splittings at the band edges", "method": {"name": "r²SCAN with spin–orbit coupling", "program": "dft", "known_error": "In our tests on 11 semiconductors with no atom heavier than tellurium, r²SCAN's split-off energies were typically 5% under the measured ones (in Carrier and Wei, arXiv:cond-mat/0403409), while its gaps are usually too narrow, and its spin splittings have had only one test against measurement (Sakano et al., arXiv:1205.3005)."}, "notes": ["The bands, and so the gap, were made self-consistent with spin–orbit coupling, with no atom moved.", "Coordinates of k are in the reciprocal axes of the conventional cell.", "The remaining notes are on the crystal's structure and ground state.", "The ground state's two gaps alone don't show whether spin–orbit coupling has inverted the bands.", "r²SCAN+rVV10 puts Cu's and Ag's filled d levels too high, so such a compound's gap is typically 0.6 to 1.1 eV too narrow, and can close."], "caution": "Some of these results are doubtful; see the notes after them.", "values": {"r²SCAN_gap_without_the_coupling_eV": 0.26, "r²SCAN_gap_with_the_coupling_eV": 0.26, "valence_top_at": "near k = (0.68, 0, −0.17)", "conduction_bottom_at": "near k = (0, 0.02, 0)", "valence_spin_splitting_meV": 15, "conduction_spin_splitting_meV": 24, "conduction_spin_splitting_coefficient_α_eV_Å": 1.0}, "structure": {"cell": {"a": 8.299, "b": 7.958, "c": 7.138, "beta": 124.11}, "sites": [["Ag", "4b", 0, 0.1998, 0], ["Hg", "2a", 0.4426, 0, 0.4773], ["Ge", "2a", 0.9406, 0, 0.4613], ["Te", "2a", 0.314, 0, 0.7558], ["S", "2a", 0.8217, 0, 0.6727], ["S", "4b", 0.3537, 0.2756, 0.2333]], "relaxed_in": "r²SCAN+rVV10", "starting_structure": "a calculated one from the Open Quantum Materials Database"}, "ground_state": {"method": "r²SCAN+rVV10", "program": "dft", "energy_above_hull_meV_per_atom": 37, "magnetic_order": "none"}, "notes_on_the_results": {"notes": ["r²SCAN's gap with the coupling, 0.26 eV, is well under HSE06's with spin–orbit coupling, 0.80, which can make the spin splittings many times too large.", "Without the coupling, neither edge is a threefold level that lies clear of the other bands, so no split-off energy is given.", "Spins at the valence edge: the band's two branches lie 15 meV apart, with their spins along [0 1 0]. The edge is a valley away from the k-points at which time reversal makes them meet, so it has no Rashba coefficient. Of such points the band comes nearest to the edge at Γ, 80 meV lower, near which its branches part by 2αk, with α of 0.67 eV Å along [0 1 0], 0.31 roughly along [1 0 0], and next to nothing at right angles to both.", "Spins at the conduction edge: the band's two branches lie 24 meV apart. The edge lies 0.012 Å⁻¹ from Γ, where time reversal makes them meet, and 6.4 meV lower than the band there. Near Γ they part by 2αk, with a linear coefficient α of 1.01 eV Å along [0 1 0], 0.58 roughly along [1 0 0], and next to nothing at right angles to both. The spins circle round the point at right angles to k, in Rashba's pattern. Their component along any one axis makes up at most 77% of their squared length, with each direction of k weighted by its splitting squared."]}, "run_times": {"this_property": ["r²SCAN single point, 2 runs (8 atoms): 9 s (60 k-points) and 17 s (200 k-points) on 4 vCPUs (AMD EPYC).", "r²SCAN single point with band energies (8 atoms, 128 k-points, bands at 173 k-points): 10 s on 16 vCPUs (AMD EPYC).", "r²SCAN single point with band energies (8 atoms, 128 k-points, bands at 31 k-points): 22 s on 4 vCPUs (AMD EPYC).", "r²SCAN+SOC single point with band energies (8 atoms, 75 k-points, with a search for the band edges): 1.8 min on 16 vCPUs (AMD EPYC).", "Together these used 34 vCPU-minutes."]}}